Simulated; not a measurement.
{"formula": "PdSbO4", "space_group": "I4_1md", "property": "electric field gradients and quadrupole couplings", "method": {"name": "r²SCAN", "program": "dft", "known_error": "In our tests on 74 crystals, none a known magnet or with a U, 83 quadrupole couplings lay typically 10% from the measured ones, but small ones can be far off, and in four salts with nearly degenerate d orbitals Fe's Mössbauer splittings were mostly 1.6 to 3 times too large."}, "notes": ["The gradients are for atoms at rest. Vzz is the tensor's principal value of largest size. A coupling is the size of eQVzz/h, for the isotope's tabulated quadrupole moment Q (Stone, IAEA, INDC(NDS)-0833, 2021). A site's number counts its element's sites in the structure's order.", "Spin–orbit coupling is left out, which can move the gradients at and beside Sb. In our tests it moved some heavy elements' by next to nothing, and Bi's in Bi₂Se₃ by over half.", "The gradients are those of the magnetic state, whose order, uneven filling of the orbitals or slight distortion can give a site a gradient or an asymmetry that the structure's symmetry forbids. Where it makes a site's atoms differ, the largest is given. An NQR line leaves out the hyperfine field of that order, which would split it.", "The remaining notes are on the crystal's structure and ground state.", "Without a U, r²SCAN can turn an insulating oxide or halide with moments into a metal.", "r²SCAN can give a metal moments that are too large, or that the real one lacks, and can choose the wrong order."], "caution": "Some of these results are doubtful; see the notes after them.", "values": {"sites": {"Pd": {"Vzz_1e21_V_per_m2": null}, "Sb": {"Vzz_1e21_V_per_m2": 6.7, "asymmetry": 0.83, "Vzz_axis": "at right angles to c (towards a neighbouring O)", "isotope": "121Sb", "quadrupole_coupling_size_MHz": 88.0, "highest_NQR_line_MHz": 23.9}, "O1": {"Vzz_1e21_V_per_m2": -16.5, "asymmetry": 0.2, "isotope": "17O", "quadrupole_coupling_size_MHz": 10.2, "highest_NQR_line_MHz": 3.04}, "O2": {"Vzz_1e21_V_per_m2": -13.2, "asymmetry": 0.47, "isotope": "17O", "quadrupole_coupling_size_MHz": 8.17, "highest_NQR_line_MHz": 2.36}}}, "structure": {"cell": {"a": 6.613, "c": 6.346}, "sites": [["Pd", "4a", 0, 0, 0], ["Sb", "4a", 0, 0, 0.4894], ["O", "8b", 0, 0.1931, 0.2518], ["O", "8b", 0, 0.1935, 0.7305]], "relaxed_in": "r²SCAN", "starting_structure": "a calculated one from the Open Quantum Materials Database"}, "ground_state": {"method": "r²SCAN", "program": "dft", "energy_above_hull_meV_per_atom": 0, "magnetic_order": "ferromagnetic"}, "notes_on_the_results": {"notes": ["In 10²¹ V/m², Vzz comes out as +4.08 (asymmetry 0.28) at Pd. That isn't given as a value, since it's what is left of large parts that cancel, on which our codes have disagreed.", "By Löwdin's projections, Sb's p orbital along the axis of Vzz holds 0.59 electrons, and the two across it 0.58 each on average. These counts move charge from anions to cations, so they compare only between sites with like neighbours, and to about 0.03 electron. In our tests an imbalance of under 0.2 electron followed the gradient poorly.", "At O1 and O2, a coarser mesh of k-points may change the gradient by up to a quarter, or by 0.04 × 10²¹ V/m² where it is small.", "Where the asymmetry is near 1, Vzz's sign and axis say little."]}, "run_times": {"this_property": ["r²SCAN single point with electric field gradients, 2 runs (12 atoms, spin-polarised): 25 s (9×9×9 k-mesh) and 39 s (11×11×11 k-mesh) on 16 vCPUs (AMD EPYC).", "r²SCAN single point (12 atoms, 768 k-points, spin-polarised): 36 s on 16 vCPUs (AMD EPYC).", "Together these used 27 vCPU-minutes."]}}